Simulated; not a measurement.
{"formula": "KCd2MoF8", "space_group": "P2/m", "property": "magnetic ground state among collinear orders", "method": {"name": "r²SCAN+U (U = 2.7 eV on Mo)", "program": "dft", "known_error": "On oxides and halides with a U in our tests, it told rightly whether a magnet has a net moment or is an antiferromagnet in 158 of 184, missed measured ordered moments by 0.3 μB on average, and gave an order to 10 of 11 that really have none. Its competing phases and elements may have used any of our builds. Put on one zero, their energies agreed within 0.13 meV per atom in nine of ten, but about one magnetic run in fifty ended in another state."}, "notes": ["The moments are spins alone, and a site's is that within a sphere whose radius is about 0.4 of its atom's shortest bond. That holds only a third to three quarters of a 4d or 5d ion's spin.", "A label such as F3 counts that element's sites, in the structure's order.", "The gap in r²SCAN+U may be too narrow, but a U on Mo or W can also open a gap in a crystal that is really a metal."], "caution": "Some of these results are doubtful; see the notes after them.", "structure": {"cell": {"a": 4.949, "b": 7.195, "c": 5.211, "beta": 90.16}, "sites": [["K", "1a", 0, 0, 0], ["Cd", "2l", 0.5, 0.2497, 0.5], ["Mo", "1b", 0, 0.5, 0], ["F", "2m", 0.4057, 0, 0.7288], ["F", "2n", 0.3262, 0.5, 0.7396], ["F", "4o", 0.1555, 0.2972, 0.2366]], "relaxed_in": "r²SCAN+U (U = 2.7 eV on Mo)", "starting_structure": "a calculated one from the Alexandria database"}, "values": {"magnetic_order": "ferromagnetic", "kind_of_order_is_decided_in_this_method": false, "net_moment_μB_per_formula_unit": 3.0, "magnetisation_T": 0.19, "site_moments_μB": {"Mo": 1.75, "F3": 0.03}, "list_of_orders": [{"order": "spins opposed in all of the Mo–Mo pairs at 4.95 Å, none at 5.21 Å and all at 7.20 Å", "energy_meV_per_magnetic_atom": -0.2}, {"order": "spins opposed in all of the Mo–Mo pairs at 4.95 Å, none at 5.21 Å and half at 7.20 Å", "energy_meV_per_magnetic_atom": -0.2}, {"order": "spins opposed in none of the Mo–Mo pairs at 4.95 Å, none at 5.21 Å and half at 7.20 Å", "energy_meV_per_magnetic_atom": 0.0}, {"order": "parallel spins", "energy_meV_per_magnetic_atom": 0}]}, "ground_state": {"method": "r²SCAN+U", "program": "dft", "energy_above_hull_meV_per_atom": 59}, "notes_on_the_results": {"notes": ["By their coarse meshes of k-points, the list's energies can be several meV off.", "The lowest orders that were compared lie within 1 meV per magnetic atom of each other, so in this method the crystal would order only below about 10 K, if at all, unless other pairs of spins couple more strongly.", "The magnetic order is undecided, since the lowest states are too close to rank with confidence. One of them has opposed spins and no net moment, and the values are for another.", "No state is clearly lower than this one, of those found from nine collinear starts. The list's distances and energies, per Mo, are from rougher runs with fewer k-points, on the structure relaxed from parallel spins. With the full k-points, and relaxed only where that promised a gain, the best other state lies 0.2 meV per Mo lower. That is so slight that parallel spins are shown by convention. The gap depends on the order: in r²SCAN+U and on the same k-points, another state, with opposed spins and no net moment, has a gap that is 0.06 eV wider. The list leaves out further states, from +0.2 up."]}}